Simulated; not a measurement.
{"formula": "KLaPdO3", "space_group": "C2/m", "property": "effective masses", "method": {"name": "r²SCAN without spin–orbit coupling or phonons, as the bare bands' conductivity masses, averaged over each edge's carriers at 300 K", "program": "The DFT code and BoltzTraP2 26.3.1"}, "notes": ["A carrier's mass is the harmonic mean over directions.", "The distance to the next band is the least at one k-point, among the states within 0.1 eV of the edge.", "Values are capped at 50 mₑ. A heavier mass is only rough, and the interpolation's noise can make it far too light.", "Coordinates of k are in the reciprocal axes of the conventional cell."], "caution": "Some of these results are doubtful; see the notes after them.", "values": {"electron_mass_mₑ": 0.5, "electron_masses_by_direction_mₑ": {"along b": 0.18, "along a": 2.8, "normal to the ab plane": "over 50"}, "electron_density_of_states_mass_mₑ": 2.0, "effective_density_of_conduction_states_at_300_K_per_cm3": 6.9e+19, "conduction_bottom_at": "zone-boundary point k = (1, 0, 0)", "distance_to_the_next_conduction_band_eV": 0.12, "hole_mass_mₑ": 3.4, "hole_masses_by_direction_mₑ": {"along b": 1.2, "along c": 12, "normal to the bc plane": "over 50"}, "hole_density_of_states_mass_mₑ": 7.2, "effective_density_of_valence_states_at_300_K_per_cm3": 4.9e+20, "valence_top_at": "near k = (0, 0.49, 0)", "distance_to_the_next_valence_band_eV": 0.12}, "structure": {"cell": {"a": 13.437, "b": 3.987, "c": 7.455, "beta": 105.69}, "sites": [["K", "4i", 0.1415, 0, 0.0654], ["La", "4i", 0.1504, 0, 0.5843], ["Pd", "4i", 0.4935, 0, 0.728], ["O", "4i", 0.0069, 0, 0.3028], ["O", "4i", 0.3338, 0, 0.6375], ["O", "4i", 0.3492, 0, 0.2132]], "relaxed_in": "r²SCAN", "starting_structure": "a measured one from the Crystallography Open Database"}, "ground_state": {"method": "r²SCAN", "program": "dft", "energy_above_hull_meV_per_atom": 0, "magnetic_order": "none"}, "notes_on_the_results": {"notes": ["Electrons, whose edge lies at the zone-boundary point k = (1, 0, 0): 0.18 mₑ along b, 2.82 along a and 63 normal to the ab plane, with a harmonic mean of 0.50. Their density-of-states mass, with all bands and valleys, is 1.96 mₑ. At the edge's own wavevector, the next band lies 0.23 eV higher. Among the states within 0.1 eV of the edge, that vertical distance falls to about 0.12 eV.", "Holes, whose edge lies at a point near k = (0, 0.49, 0): 1.25 mₑ along b, 12.2 along c and 110 normal to the bc plane, with a harmonic mean of 3.36. Their density-of-states mass, with all bands and valleys, is 7.21 mₑ. At the edge's own wavevector, the next band lies 0.17 eV lower. Among the states within 0.1 eV of the edge, that vertical distance falls to about 0.12 eV.", "The gap of these bands, 0.69 eV, is well under HSE06's with spin–orbit coupling, 2.18, so a light band's mass is probably too light.", "The remaining notes are on the crystal's structure and ground state.", "In our tests on compounds of Rh, Ir, Pd, Pt or Au with oxygen or a halogen, so narrow a gap in r²SCAN was typically 45 to 65% narrower than HSE06's, which may itself be too wide."], "on_the_method": {"known_error": "We have no test on bands as narrow as its holes', whose masses depend strongly on the functional, and whose real carriers often hop as small polarons."}}, "run_times": {"this_property": ["r²SCAN single point with band energies, 5 runs (12 atoms, 128 k-points): from 9 s (bands at 82 k-points) to 15 s (bands at 320 k-points) on 16 vCPUs (AMD EPYC), summing to 62 s.", "BoltzTraP2, band interpolation and Boltzmann transport (12 atoms, 6 bands, 589 irreducible k-points): 7 s on 4 vCPUs (AMD EPYC).", "Together these used 17 vCPU-minutes."]}}